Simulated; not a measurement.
{"material": "amorphous SiO₂/largely crystalline HfO₂ with an oxide layer of 75% Nb and 25% Ge", "family": "dipole layers between amorphous silica and largely crystalline hafnia", "design": {"dopant": "Ge", "codopant": "Nb", "share": 75}, "added_cations_1e14_per_cm2": {"Ge": 1.81, "Nb": 5.44}, "method": "Learned potentials made this structure. NEP89 quenched the two films, and PET-MAD relaxed them, and then, with every mass set to 25 u, melted the middle of the stack at 5000 K, held it at 3200 K for 4.5 ps, cooled it to 1400 K in 9 ps and then to 100 K, and relaxed it. r²SCAN at 500 eV (PAW, Γ point, dipole correction) then relaxed it for up to 12 steps, towards 0.12 eV/Å. Atoms tagged 0 stayed where the potentials put them, and those tagged 2 moved as one body. The undoped stacks' and crystalline oxides' values were calculated beforehand in the DFT code, with the same PAW files. A threshold shift is the vacuum step of a blank, which is the same stack with a layer of HfO₂, less this stack's.", "check_against_measurements": "This method missed its check: for six elements, differences between mean shifts were 0.32 V off, where 0.25 was allowed and predicting no change gives 0.44. That supports a large change's direction, and not its size. The other quantities are unchecked. No measured shift was compared for Ge. No measured shift was compared for Nb.", "limits": "There is no silicon channel, gate metal or fixed charge, and the layer was put at the interface by hand. The potentials have no explicit long-range electrostatics. PET-MAD's energies favour large dipoles more than r²SCAN's do, so it probably exaggerates differences between layers. The slab's free faces can set its gap. The melt's height is fixed by an assumed volume for each oxide, which the added thickness mostly repeats.", "note": "This is one small glass. Its step scatters from glass to glass by 0.6 to 1.2 V, depending on the layer, so only the mean of many is a prediction. A state's shares are as the DFT code divides it among the atoms, and another division would give other shares.", "zero_of_the_shifts": "The blank only adds HfO₂ to HfO₂, which should shift nothing, yet its vacuum step lies 0.26 ± 0.05 V from that of the stack with no layer, for an unknown cause. So the zero of these shifts is unsure by about that much, and those from the blank were mostly more negative than the measured ones. This layer's mean shift is negative from the blank and positive from the stack with no layer, so the calculation doesn't show which way it moves a threshold.", "threshold_shift_of_all_cells_V": {"mean": -0.16, "standard_error": 0.061, "cells": 126, "mean_from_the_stack_with_no_layer": 0.1}, "r2SCAN": {"vacuum_step_hafnia_less_silica_eV": -1.16, "slab_gap_eV": 3.329, "highest_filled_state_shares": {"Si": 0.0, "O": 0.94, "Hf": 0.06, "Ge": 0.0, "Nb": 0.0}, "lowest_empty_state_shares": {"Si": 0.01, "O": 0.32, "Hf": 0.03, "Ge": 0.0, "Nb": 0.64}, "threshold_shift_V": -0.706, "largest_force_left_eV_per_angstrom": 0.105, "dopants": {"Ge": {"effective_coordination_number": 4.43, "oxygen_bond_angstrom": 1.797, "share_of_its_oxygens_on_Si": 0.44, "share_of_its_oxygens_on_Hf": 0.22}, "Nb": {"effective_coordination_number": 4.79, "oxygen_bond_angstrom": 1.918, "share_of_its_oxygens_on_Si": 0.36, "share_of_its_oxygens_on_Hf": 0.36}}, "Si_O_Si_bridges": 41, "oxygens_on_one_Si": 14, "O_O_bonds": 0}, "structure_from_the_learned_potentials": {"cell_angstrom": [10.5, 10.5, 30.0], "elements": "Si O O O O Si O Si O O O O O O O O Si O O O O Si Si O Si Si Si Si O O O O O O O O O Si O O O Si Si O O O Si O Si Si Si Si O O Si O O O O O O O Si Si O O Si Si O Si O O O O O O O Hf O O O O O O Hf Hf Hf Hf Hf Hf Hf O O Hf Hf Hf Hf Hf Hf Hf Hf Hf Hf O O O O O Hf O O O Hf O O Hf O O O O O O O O O O O O O Hf O O Hf O O O O O Hf O O O O O O O Ge Nb Nb O O Nb O O O O Nb O O Nb O O O O O O O Nb O O Ge", "tags": "000001100110010111111111100010001000000110111110011101001001010011111110221112121112121112222121111112212212211121221112221222122211222211122112111111111111111111111111111", "positions_angstrom": [[9.438, 1.567, 7.527], [3.667, 6.087, 7.686], [10.252, 8.343, 5.906], [7.912, 2.169, 7.68], [0.241, 3.894, 8.808], [10.433, 4.468, 12.904], [5.874, 10.202, 13.24], [0.986, 3.529, 7.434], [6.335, 0.138, 7.441], [5.668, 5.709, 11.927], [4.088, 0.38, 11.454], [3.45, 8.221, 9.209], [4.907, 9.695, 5.549], [1.989, 1.967, 10.713], [9.073, 8.654, 8.406], [3.074, 2.673, 15.031], [1.486, 3.025, 14.91], [5.733, 3.932, 13.98], [10.272, 4.657, 11.302], [2.258, 0.857, 13.187], [1.172, 4.013, 16.145], [5.957, 6.967, 10.948], [9.253, 2.56, 14.922], [9.302, 3.456, 13.546], [9.681, 4.666, 9.768], [6.342, 1.71, 7.796], [2.511, 9.424, 8.619], [1.383, 8.343, 6.11], [8.52, 10.13, 12.958], [2.467, 2.821, 7.557], [5.47, 8.047, 7.49], [5.261, 2.635, 6.98], [8.093, 1.462, 15.011], [9.355, 0.16, 6.746], [1.267, 4.969, 6.76], [10.402, 2.577, 6.671], [9.43, 6.233, 9.146], [3.481, 10.419, 5.961], [10.253, 1.352, 8.921], [1.674, 10.175, 9.73], [5.294, 6.405, 9.598], [2.72, 5.62, 6.44], [7.483, 6.614, 14.396], [8.374, 3.685, 9.818], [6.156, 2.128, 9.384], [5.299, 8.384, 11.406], [3.032, 1.568, 11.921], [7.583, 8.795, 6.161], [6.082, 9.27, 6.626], [7.377, 2.506, 10.412], [4.688, 9.603, 12.289], [8.84, 7.719, 9.717], [2.229, 6.995, 5.676], [10.429, 0.656, 11.43], [9.071, 9.065, 6.817], [2.196, 9.582, 5.391], [8.0, 1.015, 10.772], [1.453, 8.596, 7.716], [3.56, 4.339, 5.773], [7.483, 7.244, 10.488], [3.37, 10.364, 7.601], [3.562, 5.36, 14.545], [4.518, 7.212, 8.498], [3.714, 2.834, 6.46], [9.279, 8.908, 10.786], [0.275, 1.923, 15.045], [9.008, 10.391, 11.444], [6.514, 4.533, 12.676], [3.786, 2.938, 12.384], [0.815, 0.984, 10.13], [6.838, 3.26, 11.749], [3.457, 1.497, 5.53], [0.308, 9.822, 22.583], [3.812, 2.048, 22.791], [7.309, 5.913, 15.803], [0.832, 0.768, 18.67], [5.612, 0.823, 20.674], [7.311, 0.576, 24.171], [5.553, 3.637, 20.934], [7.307, 9.822, 22.584], [2.058, 0.731, 20.83], [8.674, 5.221, 18.096], [0.662, 3.666, 18.779], [5.559, 6.983, 24.602], [7.498, 4.595, 20.511], [3.81, 0.574, 24.17], [7.097, 4.275, 16.97], [7.366, 10.142, 20.328], [2.227, 7.278, 19.292], [2.059, 8.413, 23.067], [9.06, 3.166, 23.087], [9.058, 4.54, 24.556], [2.061, 1.726, 24.607], [8.894, 7.267, 19.34], [5.56, 8.413, 23.067], [0.277, 10.116, 20.447], [2.134, 2.126, 19.334], [5.488, 2.126, 19.116], [5.554, 7.737, 18.928], [3.728, 4.675, 20.534], [3.8, 10.088, 20.451], [7.309, 5.832, 24.181], [3.809, 5.833, 24.181], [3.674, 8.75, 18.923], [9.059, 6.982, 24.602], [5.558, 9.787, 24.534], [5.544, 8.743, 20.791], [2.057, 4.54, 24.556], [5.56, 3.164, 23.088], [0.151, 8.831, 18.715], [6.948, 9.904, 15.965], [1.991, 8.647, 20.869], [0.309, 5.832, 24.18], [2.026, 3.389, 20.972], [3.807, 4.572, 22.602], [0.31, 0.576, 24.17], [6.826, 0.657, 18.509], [5.071, 4.788, 16.929], [10.033, 8.83, 16.048], [0.308, 4.574, 22.6], [5.559, 4.541, 24.555], [7.31, 4.574, 22.601], [4.183, 6.353, 19.589], [0.31, 2.051, 22.791], [9.062, 9.785, 24.535], [2.058, 6.982, 24.6], [3.762, 0.961, 18.888], [3.81, 7.296, 22.785], [0.308, 7.296, 22.783], [9.06, 8.411, 23.067], [6.949, 3.565, 18.878], [9.123, 3.452, 20.949], [2.061, 3.165, 23.087], [9.06, 1.725, 24.609], [7.309, 7.295, 22.784], [7.311, 2.05, 22.792], [9.015, 3.594, 16.215], [6.339, 2.35, 16.779], [0.259, 4.747, 20.524], [5.562, 1.725, 24.609], [2.06, 9.787, 24.535], [9.1, 5.945, 20.818], [9.101, 8.588, 20.889], [3.805, 9.821, 22.582], [5.014, 7.504, 16.923], [10.389, 6.322, 16.219], [7.427, 0.938, 16.761], [7.283, 9.422, 14.198], [0.198, 7.445, 14.716], [1.314, 3.744, 13.435], [3.566, 9.038, 13.306], [10.423, 4.848, 17.347], [6.908, 6.335, 19.588], [1.991, 7.822, 15.085], [0.509, 9.094, 13.523], [8.652, 7.766, 14.276], [2.048, 9.744, 14.233], [3.756, 3.423, 18.989], [2.518, 6.244, 17.471], [3.961, 6.102, 16.325], [0.288, 6.248, 18.915], [2.011, 5.876, 20.72], [9.073, 0.602, 20.455], [7.446, 8.669, 18.833], [0.042, 5.972, 13.516], [7.718, 5.47, 13.259], [6.308, 7.731, 14.072], [0.155, 10.136, 17.173], [1.734, 10.376, 16.034], [9.147, 0.701, 17.232], [3.986, 3.748, 13.948]]}, "structure_after_r2SCAN": {"cell_angstrom": [10.5, 10.5, 30.0], "elements": "Si O O O O Si O Si O O O O O O O O Si O O O O Si Si O Si Si Si Si O O O O O O O O O Si O O O Si Si O O O Si O Si Si Si Si O O Si O O O O O O O Si Si O O Si Si O Si O O O O O O O Hf O O O O O O Hf Hf Hf Hf Hf Hf Hf O O Hf Hf Hf Hf Hf Hf Hf Hf Hf Hf O O O O O Hf O O O Hf O O Hf O O O O O O O O O O O O O Hf O O Hf O O O O O Hf O O O O O O O Ge Nb Nb O O Nb O O O O Nb O O Nb O O O O O O O Nb O O Ge", "tags": "000001100110010111111111100010001000000110111110011101001001010011111110221112121112121112222121111112212212211121221112221222122211222211122112111111111111111111111111111", "positions_angstrom": [[9.438, 1.567, 7.527], [3.667, 6.087, 7.686], [10.252, 8.343, 5.906], [7.912, 2.169, 7.68], [0.241, 3.894, 8.808], [10.482, 4.499, 12.857], [5.871, 10.195, 13.184], [0.986, 3.529, 7.434], [6.335, 0.138, 7.441], [5.67, 5.703, 11.898], [4.121, 0.405, 11.371], [3.45, 8.221, 9.209], [4.907, 9.695, 5.549], [2.01, 1.99, 10.655], [9.073, 8.654, 8.406], [3.133, 2.71, 14.961], [1.549, 3.072, 14.834], [5.79, 3.926, 13.938], [10.296, 4.675, 11.265], [2.294, 0.902, 13.111], [1.241, 4.092, 16.045], [5.969, 6.966, 10.926], [9.321, 2.597, 14.88], [9.357, 3.499, 13.514], [9.682, 4.673, 9.752], [6.342, 1.71, 7.796], [2.511, 9.424, 8.619], [1.383, 8.343, 6.11], [8.513, 10.16, 12.919], [2.467, 2.821, 7.557], [5.47, 8.047, 7.49], [5.261, 2.635, 6.98], [8.162, 1.505, 14.955], [9.355, 0.16, 6.746], [1.267, 4.969, 6.76], [10.402, 2.577, 6.671], [9.43, 6.233, 9.146], [3.481, 10.419, 5.961], [10.253, 1.352, 8.921], [1.674, 10.172, 9.73], [5.324, 6.399, 9.57], [2.72, 5.62, 6.44], [7.516, 6.625, 14.302], [8.382, 3.69, 9.796], [6.155, 2.126, 9.378], [5.318, 8.399, 11.336], [3.076, 1.601, 11.848], [7.583, 8.795, 6.161], [6.082, 9.27, 6.626], [7.396, 2.501, 10.384], [4.695, 9.617, 12.213], [8.85, 7.718, 9.716], [2.229, 6.995, 5.676], [10.449, 0.671, 11.423], [9.071, 9.065, 6.817], [2.196, 9.582, 5.391], [8.027, 1.013, 10.718], [1.453, 8.596, 7.716], [3.56, 4.339, 5.773], [7.505, 7.235, 10.495], [3.37, 10.364, 7.601], [3.636, 5.401, 14.453], [4.518, 7.212, 8.498], [3.714, 2.834, 6.46], [9.3, 8.911, 10.776], [0.345, 1.968, 14.995], [9.032, 10.4, 11.414], [6.548, 4.534, 12.625], [3.834, 2.968, 12.31], [0.828, 0.994, 10.117], [6.865, 3.248, 11.721], [3.457, 1.497, 5.53], [0.401, 9.871, 22.49], [3.905, 2.097, 22.698], [7.371, 5.916, 15.707], [0.933, 0.787, 18.563], [5.7, 0.87, 20.598], [7.404, 0.625, 24.079], [5.641, 3.685, 20.846], [7.4, 9.871, 22.492], [2.138, 0.781, 20.744], [8.74, 5.264, 18.028], [0.744, 3.706, 18.687], [5.652, 7.032, 24.51], [7.589, 4.639, 20.421], [3.903, 0.624, 24.078], [7.156, 4.296, 16.905], [7.457, 10.177, 20.24], [2.33, 7.313, 19.21], [2.152, 8.462, 22.975], [9.153, 3.216, 22.994], [9.15, 4.59, 24.464], [2.153, 1.775, 24.514], [8.981, 7.307, 19.244], [5.652, 8.462, 22.974], [0.364, 10.154, 20.356], [2.212, 2.164, 19.245], [5.56, 2.158, 19.039], [5.649, 7.776, 18.84], [3.818, 4.711, 20.443], [3.889, 10.13, 20.362], [7.401, 5.882, 24.089], [3.902, 5.882, 24.088], [3.772, 8.793, 18.836], [9.151, 7.031, 24.51], [5.651, 9.836, 24.442], [5.64, 8.788, 20.699], [2.15, 4.59, 24.463], [5.653, 3.214, 22.995], [0.223, 8.869, 18.626], [6.968, 9.938, 15.891], [2.083, 8.692, 20.774], [0.402, 5.881, 24.088], [2.114, 3.433, 20.88], [3.9, 4.622, 22.509], [0.403, 0.625, 24.078], [6.888, 0.681, 18.424], [5.133, 4.812, 16.85], [10.044, 8.872, 15.977], [0.401, 4.623, 22.508], [5.652, 4.59, 24.463], [7.402, 4.624, 22.508], [4.279, 6.397, 19.519], [0.402, 2.1, 22.699], [9.155, 9.834, 24.443], [2.151, 7.031, 24.508], [3.844, 0.995, 18.808], [3.902, 7.345, 22.693], [0.401, 7.345, 22.691], [9.152, 8.461, 22.975], [7.027, 3.593, 18.8], [9.217, 3.503, 20.85], [2.154, 3.214, 22.994], [9.153, 1.774, 24.516], [7.402, 7.345, 22.692], [7.404, 2.1, 22.7], [9.092, 3.628, 16.171], [6.403, 2.384, 16.697], [0.348, 4.794, 20.434], [5.655, 1.774, 24.517], [2.153, 9.837, 24.443], [9.192, 5.992, 20.724], [9.188, 8.631, 20.796], [3.897, 9.87, 22.49], [5.126, 7.53, 16.831], [10.408, 6.378, 16.159], [7.485, 0.962, 16.679], [7.288, 9.415, 14.135], [0.223, 7.489, 14.649], [1.37, 3.772, 13.354], [3.549, 9.044, 13.193], [10.485, 4.89, 17.269], [6.992, 6.374, 19.501], [2.01, 7.855, 14.986], [0.494, 9.151, 13.459], [8.67, 7.784, 14.184], [2.055, 9.782, 14.134], [3.832, 3.463, 18.902], [2.612, 6.31, 17.381], [4.054, 6.146, 16.238], [0.378, 6.283, 18.82], [2.104, 5.916, 20.621], [9.165, 0.639, 20.359], [7.536, 8.71, 18.739], [0.089, 6.001, 13.461], [7.76, 5.485, 13.16], [6.318, 7.715, 13.988], [0.206, 10.169, 17.089], [1.782, 10.397, 15.934], [9.199, 0.732, 17.177], [4.041, 3.781, 13.875]]}, "run_times": ["melt and quench of 2 cells with the learned potential PET-MAD, 64 runs (171 atoms): 3,231 to 6,951 s each on 4 vCPUs (AMD EPYC).", "r²SCAN relaxation, 127 runs (171 atoms): 97 to 907 s each on 16 vCPUs (AMD EPYC, Intel Xeon).", "HSE06 single point, 4 runs (171 atoms): 388 to 1,281 s each on 16 vCPUs (AMD EPYC, Intel Xeon)."]}